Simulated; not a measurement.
{"formula": "Y3Pd2Al9", "space_group": "Immm", "property": "relaxed structure and formation energy", "method": {"name": "r²SCAN", "program": "dft", "known_error": "On alloys and other crystals with few anions or none in our tests, it missed measured formation enthalpies by 0.05 eV per atom and volumes by 1.5% on average. Its competing phases and elements may have used one too. Put on one zero, their energies agreed within 0.13 meV per atom in nine of ten, but about one magnetic run in fifty ended in another state."}, "notes": ["A learned potential took the relaxation's first steps, and DFT finished it. No distortion of lower symmetry was looked for, except any that an order of spins or orbitals brings, so the crystal may be unstable against one.", "The hull is built from a list of measured and predicted phases of these elements, in the same method. Most of those were relaxed by a learned potential and then loosely by DFT, which in a few left the potential's cell as it was.", "In our tests the cohesive energies of 22 transition metals missed by 0.4 eV per atom on average, and a compound carries its elements' errors in proportion.", "The states at the Fermi level are averaged over about 0.1 eV.", "A label such as Y1 counts that element's sites, in the structure's order.", "The formation energy is relative to hcp Y (ferromagnetic in r²SCAN, unlike the real metal; the moments lower that metal by about 40 meV per Y atom), fcc Pd (ferromagnetic in r²SCAN, unlike the real metal; the moments lower that metal by about 10 meV per Pd atom) and fcc Al.", "Our list of phases has no other structure of this formula, so none was compared."], "structure": {"cell": {"a": 4.292, "b": 9.796, "c": 12.402}, "sites": [["Y", "2a", 0, 0, 0], ["Y", "4i", 0, 0, 0.3028], ["Pd", "4h", 0, 0.1983, 0.5], ["Al", "2d", 0.5, 0, 0.5], ["Al", "8l", 0, 0.282, 0.1297], ["Al", "8l", 0, 0.3659, 0.3437]], "relaxed_in": "r²SCAN", "before_relaxation": {"source": "a calculated one from the Alexandria database", "space_group": "Immm", "cell": {"a": 4.305, "b": 9.859, "c": 12.444}, "sites": [["Y", "2a", 0, 0, 0], ["Y", "4i", 0, 0, 0.3028], ["Pd", "4h", 0, 0.1973, 0.5], ["Al", "2d", 0.5, 0, 0.5], ["Al", "8l", 0, 0.2822, 0.1309], ["Al", "8l", 0, 0.3668, 0.344]]}}, "values": {"formation_energy_eV_per_atom": -0.665, "energy_above_hull_meV_per_atom": 26, "cohesive_energy_eV_per_atom": 4.44, "band_gap_eV": 0.0, "states_at_fermi_level_per_eV_per_atom": 0.31, "unenhanced_sommerfeld_coefficient_mJ_per_K2_per_mol_of_atoms": 0.73, "density_g_per_cm3": 4.6, "volume_Å3_per_atom": 18.62, "magnetic_order": "none", "dimensions_of_bonding": 3, "is_polar": false, "nearest_neighbours_Å": {"Pd–Al": 2.54, "Al–Al": 2.61, "Y–Al": 3.1}, "neighbours": {"Y1": "12 Al (8 at 3.18 and 4 at 3.20 Å), 4 Pd at 3.65 Å and 2 Y at 3.75 Å", "Y2": "14 Al at 3.10 to 3.62 Å, 2 Pd at 3.12 Å and 1 Y at 3.75 Å", "Pd": "8 Al (2 at 2.54, 4 at 2.69 and 2 at 2.89 Å) and 2 Y at 3.12 Å", "Al1": "4 Al at 2.67 Å, 4 Pd at 2.89 Å and 4 Y at 3.25 Å", "Al2": "4 Al (2 at 2.61, 1 at 2.67 and 1 at 2.78 Å), 2 Pd at 2.69 Å and 4 Y (2 at 3.14, 1 at 3.20 and 1 at 3.50 Å) [1 more Al at 3.22 Å]", "Al3": "1 Pd at 2.54 Å, 4 Al (2 at 2.61, 1 at 2.63 and 1 at 2.78 Å) and 4 Y (2 at 3.10 and 2 at 3.18 Å)"}, "shortest_distances_of_other_pairs_Å": {"Pd–Pd": 3.88}, "lowest_mixture_of_other_formulas": [{"formula": "Y4Pd9Al24", "space_group": "P-1", "share_of_atoms": 0.46, "formation_energy_eV_per_atom": -0.752, "structure_is_by_analogy": true}, {"formula": "YAl2", "space_group": "Fd-3m", "share_of_atoms": 0.354, "formation_energy_eV_per_atom": -0.581, "structure_is_from": "the Materials Project"}, {"formula": "Y3Pd2Al7", "space_group": "R-3m", "share_of_atoms": 0.186, "formation_energy_eV_per_atom": -0.747, "structure_is_from": "Alexandria"}], "energy_above_that_mixture_meV_per_atom": 26}, "notes_on_the_results": {"notes": ["The relaxed crystal is itself among the listed phases, one from Alexandria.", "No lower state came from starting with parallel or opposed spins."]}, "run_times": {"relaxation_and_ground_state": ["The learned potential PET-MAD, first guess at the structure, which DFT may not use (14 atoms): 10 s on 4 vCPUs (Intel Xeon).", "r²SCAN single point, 4 runs (14 atoms): from 12 s (135 k-points, light settings) to 19 s (40 k-points, spin-polarised) on 4 vCPUs (AMD EPYC), summing to 57 s.", "r²SCAN single point, 10 runs: from 8 s (14 atoms, 135 k-points, spin-polarised, light settings) to 20 s (28 atoms, 96 k-points, spin-polarised, light settings) on 16 vCPUs (AMD EPYC), summing to 2.2 min.", "r²SCAN relaxation, 2 runs (14 atoms, 6 steps): 12 s (135 k-points) and 19 s (375 k-points) on 16 vCPUs (AMD EPYC).", "r²SCAN single point with band energies (14 atoms, 160 k-points, bands at 166 k-points): 14 s on 16 vCPUs (AMD EPYC).", "Together these used 52 vCPU-minutes."]}}